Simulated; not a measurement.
{"formula": "NaIrH2Cl8", "space_group": "C2/m", "property": "magnetic ground state among collinear orders", "method": {"name": "r²SCAN+rVV10", "program": "dft", "known_error": "On insulators without a U in our tests, it told rightly whether a magnet has a net moment or is an antiferromagnet in 124 of 135, missed measured ordered moments by 0.4 μB on average, and gave an order to 9 of 22 that really have none. Its competing phases and elements may have used any of our builds. Put on one zero, their energies agreed within 0.13 meV per atom in nine of ten, but about one magnetic run in fifty ended in another state."}, "notes": ["The moments are spins alone, and a site's is that within a sphere whose radius is about 0.4 of its atom's shortest bond. That holds only a third to three quarters of a 4d or 5d ion's spin.", "A label such as Cl3 counts that element's sites, in the structure's order.", "The values with spin–orbit coupling rest on a further run, with no atom moved and the spins started along c. All the others leave it out.", "Without a U, the gap in r²SCAN+rVV10 of a compound with moments on an open d shell can be several times too narrow.", "The magnetic orders were compared without spin–orbit coupling, which is strong on Ir, and can change which is lowest."], "caution": "Some of these results are doubtful; see the notes after them.", "structure": {"cell": {"a": 9.58, "b": 7.202, "c": 7.679, "beta": 92.66}, "sites": [["Na", "2a", 0, 0, 0], ["Ir", "2c", 0, 0, 0.5], ["H", "4i", 0.2876, 0, 0.8125], ["Cl", "4i", 0.2375, 0, 0.5048], ["Cl", "4i", 0.2947, 0, 0.9818], ["Cl", "8j", 0.0051, 0.2293, 0.7122]], "relaxed_in": "r²SCAN+rVV10", "starting_structure": "a calculated one from the Alexandria database"}, "values": {"magnetic_order": "antiferromagnetic", "kind_of_order_is_decided_in_this_method": true, "net_moment_μB_per_formula_unit": 0.0, "site_moments_μB": {"Ir": [0.87, -0.87], "Cl3": [0.05, -0.05], "Cl1": [0.13, -0.13]}, "with_spin_orbit": {"sizes_of_spin_moments_μB": {"Ir": 0.7}}, "without_it_on_the_same_k_points": {"sizes_of_spin_moments_μB": {"Ir": 0.87}}, "list_of_orders": [{"order": "the ground state's order (spins opposed in all of the Ir–Ir pairs at 6.02 Å and none at 7.66 Å)", "energy_meV_per_magnetic_atom": -35}, {"order": "spins opposed in all of the Ir–Ir pairs at 6.02 Å and all at 7.66 Å", "energy_meV_per_magnetic_atom": -35}, {"order": "spins opposed in half of the Ir–Ir pairs at 6.02 Å and none at 7.66 Å", "energy_meV_per_magnetic_atom": -19.7}, {"order": "spins opposed in half of the Ir–Ir pairs at 6.02 Å and all at 7.66 Å", "energy_meV_per_magnetic_atom": -19.0}, {"order": "parallel spins", "energy_meV_per_magnetic_atom": 0}]}, "ground_state": {"method": "r²SCAN+rVV10", "program": "dft", "energy_above_hull_meV_per_atom": 18}, "notes_on_the_results": {"notes": ["By their coarse meshes of k-points, the list's energies can be several meV off.", "The crystal's relaxation began in space group P-1 with 12 atoms in the primitive cell, and ended within 0.03 Å of the higher symmetry of space group C2/m.", "Spins are opposed in all of the Ir–Ir pairs at 5.99 Å and in none at 7.20 Å. The spins form alternating (100) layers, 4.8 Å apart. With its spins parallel, the net moment is 2.00 μB per formula unit, which counts the spin outside the spheres too.", "This is the lowest state found from 11 collinear starts. The list's distances and energies, per Ir, are from rougher runs with fewer k-points, on the structure relaxed from parallel spins. With the two compared states relaxed and with the full k-points, this state lies 37 meV per Ir below parallel spins. The list leaves out further states, from +1.5 up.", "By the formula's charges, its Ir has four 5d electrons, and in an octahedron spin–orbit coupling usually leaves such an ion with no moment (J = 0). So the real crystal may well have no moments on Ir, and no order of them. In our tests K₂OsBr₆ and Ba₂YIrO₆ kept their moments even with the coupling, though both are really non-magnetic (Warzanowski et al., doi:10.1103/PhysRevB.108.125120, 2023; and Hammerath et al., arXiv:1707.06027, 2017)."]}}